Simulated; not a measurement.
{"formula": "Cd2SeS", "space_group": "P3m1", "property": "point defect", "of": {"defect": "Cd vacancy", "site": ["Cd", "1b", "1/3", "2/3", 0.4787]}, "method": {"name": "HSE06 supercell at one k-point, with the atoms held where r²SCAN+rVV10 left them after a search in PBEsol, and corrected for its size", "program": "VASP 6.6.1, with our DFT code for the band gap and the permittivities, and pydefect 0.10.1 for the correction", "known_error": "This sort of defect wasn't checked systematically, but donors' levels deeper than 0.1 eV were 0.3 eV from measured ones on average, and anion vacancies' 0.5 eV; it binds localised holes less deeply than our study in r²SCAN, by up to 2 eV in the widest gaps."}, "notes": ["Charges from +4 to −2 were calculated, in a supercell of 48 atoms whose images lie 10.9 Å apart. There, at one mean-value k-point, away from Γ, VASP relaxed 43 defect structures with PBEsol, and then, with r²SCAN+rVV10, the best at each charge that the defect held. A relaxation stops, often at its first step in the second functional, once it is predicted to gain under 4 meV more in the first or 8 meV in the second, and that gain is counted. One that runs out of steps may have up to 50 meV left. The size correction (after Kumagai and Oba) uses a static permittivity of 9.1 to 9.6 by axis. Of two sites it is on the one that is lowest at a charge of −2, by 0.09 eV in PBEsol. Its other charges were started only there, and on another site its levels may differ.", "VASP then ran HSE06 on six of the defect's structures and on the perfect cell, with the atoms held. Those are the states that were stable in r²SCAN or might become so, and the hybrid hasn't tested any other charge. The valence-band top is the perfect cell's highest level, moved by r²SCAN's step from its k-point to the true top, and the gap of 1.7 eV is HSE06's by our DFT code.", "At a charge of 0 or above, the vacancy's holes can bond the anions around it in many ways. So further starting structures brought those anions together, or moved one towards the empty site. The most promising new structures, if any, were also relaxed in r²SCAN+rVV10, and count where it finds them clearly lower. A still lower one isn't ruled out.", "The remaining notes are on the crystal's structure and ground state.", "The gap in r²SCAN+rVV10 is typically 20 to 30% too narrow, by our tests."], "caution": "Some of these results are doubtful; see the notes after them.", "values": {"host_band_gap_eV": 1.73, "stable_charges": [2, 0, -2], "further_charges_may_be_stable": true, "transition_levels": [{"charges": "+2/0", "above_valence_band_eV": 0.52, "below_conduction_band_eV": 1.22}, {"charges": "0/-2", "above_valence_band_eV": 0.85, "below_conduction_band_eV": 0.88}]}, "structure": {"cell": {"a": 4.227, "c": 6.896}, "sites": [["Cd", "1a", 0, 0, 0], ["Cd", "1b", "1/3", "2/3", 0.4787], ["Se", "1a", 0, 0, 0.6162], ["S", "1b", "1/3", "2/3", 0.111]], "relaxed_in": "r²SCAN+rVV10", "starting_structure": "a calculated one from the Materials Project"}, "ground_state": {"method": "r²SCAN+rVV10", "program": "our DFT code", "energy_above_hull_meV_per_atom": 7, "magnetic_order": "none"}, "notes_on_the_results": {"notes": ["As the Fermi level rises through the gap, the defect's charge goes from +2 to 0, then −2. (+2/0) lies 0.52 eV above the valence-band top and 1.22 eV below the conduction-band bottom. It takes more than one electron at once, and there the charge +1 lies at most 0.52 eV higher (which is what a free hole adds to the charge of 0), so the size of any negative U isn't known. (0/−2) lies 0.85 eV above the valence-band top and 0.88 eV below the conduction-band bottom. It takes more than one electron at once, but there the charge −1 lies 0.02 eV higher, so near that a negative U isn't shown.", "Counting from the valence-band top, the study from r²SCAN+rVV10's energies, in the same gap, has (+2/−1) unsettled at 0.36 eV; (−1/−2) at 1.04 eV. That study's energy at a charge of −1 isn't plain r²SCAN's, whose self-interaction tends to spread a carrier. The trapped hole's energy is taken from its orbital, as calculated in the same structure without that carrier.", "At a charge of −2, its nearest S (at first 2.54 Å away) moves about 0.1 Å inwards, and its 3 nearest Se (at first 2.62 Å away) move about 0.35 Å inwards. At a charge of 0, its nearest S (at first 2.54 Å away) moves about 0.15 Å inwards, and its 3 nearest Se (at first 2.62 Å away) move by 0.3 to 0.7 Å inwards, and two Se have formed a bond of 2.42 Å. At a charge of +2, one Se atom nearby moves 3.2 Å, into the empty site, and then has 1 S at 2.51 Å and 2 Se at 2.54 Å.", "With self-interaction taken out, the study in r²SCAN traps a hole 1.04 eV from the valence-band top, at a charge of −1. Methods can differ by half an eV or more on such a carrier, even on one structure.", "At a charge of +2 it has in effect become Se on Cd's site beside a vacancy of Se. No barrier to that change was calculated, so a plain vacancy may persist, with other levels. Only the nearest neighbours are listed, so longer bonds may be left out."]}, "run_times": {"this_property": ["Our DFT code, r²SCAN single point, 2 runs (4 atoms): 7 s (144 k-points) and 11 s (450 k-points) on 4 vCPUs (AMD EPYC).", "Our DFT code, r²SCAN single point with band energies, 3 runs (4 atoms): from 7 s (144 k-points, bands at 3 k-points) to 11 s (240 k-points, bands at 4 k-points) on 4 vCPUs (AMD EPYC), summing to 28 s.", "Our DFT code, HSE06 single point (4 atoms, 196 k-points): 14 s on 16 vCPUs (AMD EPYC).", "Our DFT code, r²SCAN DFPT Γ-point phonons, permittivity and Born charges with their ground state (4 atoms, 243 k-points, further k-points of its own for the field's response): 39 s on 16 vCPUs (AMD EPYC).", "pydefect, finite-size charge corrections, 54 runs: 2 to 4 s each on 4 vCPUs, summing to 2.1 min.", "Its runs, timed or not, include those on the perfect crystal, and the semilocal search for the defect's structures."]}}